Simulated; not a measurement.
{"reaction": "[Cu(H₂O)₄]⁺ + C₂F₃O₂⁻ ⇌ [Cu(C₂F₃O₂)(H₂O)₃] + H₂O", "what": "Binding of C₂F₃O₂⁻, to give Cu(I) with 1 × trifluoroacetate, at a net charge of 0", "ligand": {"name": "trifluoroacetate", "as_a_neutral_molecule": "C₂HF₃O₂", "SMILES_without_its_movable_protons,_and_with_its_donors_numbered": "[O-:1]C(C(F)(F)F)=[O:2]"}, "about": "An equilibrium in water at 25 °C and infinite dilution, of the sort that decides what wet etches, cleans and polishes dissolve and keep in solution. A complex here has one central atom, and is given in its lowest form found, with whatever number of bound waters that has. Ions and ligands are crossed to fill series, so many of these species would really precipitate, polymerise or react further, or form too slowly to be seen, and none of that is considered.", "series": ["Binding of C₂F₃O₂⁻, to give M(I) with 1 × trifluoroacetate, at a net charge of 0", "Binding of L, with a charge of −1, to give Cu(I) with 1 × L, at a net charge of 0", "Binding of C₂F₃O₂⁻, to give Cu(I) with n × trifluoroacetate, at a net charge of +1 − n"], "method": {"solvent": "There are two models of the water, both inside a continuum. The fuller one gives each solute 12 explicit outer waters, beyond any that are bound to its centre. The other has no outer waters. The continuum has no hydrogen bonds, and hydrates small or highly charged ions too weakly, so without outer waters a reaction that neutralises charge is often too favourable by many powers of ten.", "structures": "The learned potential OrbMol-v2, with a cheap continuum and corrections from DFT, searched the number of bound waters, the donors, the protons' places, the shape and the conformation. The lowest forms were then relaxed in B3LYP-D4 by PySCF, in C-PCM water with SMD's radii, with def2-SVP on H to F, def2-TZVP on heavier atoms (less the main groups' f functions), and diffuse functions on N, chalcogens and halogens. They were ranked by their free energy in ωB97M-V, the main method, less 8 kJ/mol for each bound water, which is our estimate of its gain from outer waters. The lowest was given outer waters, as were any close second and any likely form with one or two more bound waters, which may last only among outer ones. The lowest of those was then taken, by that method and the potential's vibrations, or by DFT's own where those were in doubt. It's used in every method. The model with no outer waters uses the form from which that cluster was begun, which needn't be its own lowest. Except under its clusters, a species is described below as it is with no outer waters.", "outer_waters": "The learned potential searched about 250 arrangements of the outer waters on that form, and B3LYP-D4 relaxed the whole of the likeliest cluster in which the solute keeps its protons and ligands. Its vibrations are from one-sided differences of DFT's forces, less the potential's estimate of their anharmonic error. A solute X has the chemical potential of X(H₂O)₁₂, less that of (H₂O)₁₂ at a twelfth of the liquid's concentration. One minimum so stands for the liquid's many arrangements. Bound waters may come off as it relaxes, which leaves more than 12 outer ones, and those further ones are subtracted at water's own chemical potential. The solute's conformation isn't searched again among the waters, so it may keep an inner hydrogen bond that they would really open. A free ligand, or an ion with only water's ligands, usually has the mean of two or three independent searches. Any CCSD(T) value with outer waters is ωB97M-V's, plus what CCSD(T) changes in the reaction without them, in which each proton is for this counted as H₃O⁺ less H₂O. There is none if a species has another form among the waters.", "free_energies": "All methods share the terms for nuclear motion: a rigid rotor with B3LYP-D4's unscaled harmonic vibrations, from differences of its forces, with Grimme's free-rotor entropy for modes under about 100 cm⁻¹. Small imaginary wavenumbers, which waters' nearly free turns often give, count as real. The terms include the spin's multiplicity and the symmetry number, which for a complex and its clusters is that of its donors on the nearest ideal polyhedron, halved if it's chiral and its ligand isn't. A linear complex has the whole molecule's, if that is larger. Other forms, conformers and orbital degeneracy aren't counted. Solutes are at 1 mol/L, and water is the pure liquid.", "energies": "Final energies are single points by PySCF, in the def2-TZVPD basis with density fitting, in SMD's continuum of water at 25 °C, with SMD18's radii for Br and I and at least 2 Å for each metal. Elements past Kr have def2's scalar-relativistic core potentials, and there is no other relativity, no spin–orbit coupling and no counterpoise correction. The second continuum is C-PCM, with 1.2 times the van der Waals radii (1.32 Å for H, and at least 2.4 Å for metals) and no surface tensions. The values in a vacuum are on the same structures. There most ions with two or more negative charges don't bind their last electrons, which only the basis holds in. CCSD(T) is a composite estimate of its basis limit in a vacuum, with ωB97M-V's solvation energy added: Hartree–Fock in quadruple zeta, MP2's correlation extrapolated from triple and quadruple zeta (both by PySCF), and Psi4's DLPNO-CCSD(T) less its local MP2 in triple zeta, with its normal cut-offs, but for a tight one on pairs and looser ones on triples. The bases are jun-cc-pV(n+d)Z for H, B to F and Al to Cl, cc-pwCVnZ for the d block, and aug-cc-pwCVnZ less its highest diffuse shell for the heavier p block, with core potentials from Cu on. The d block's outer cores and the heavier p block's d shells are correlated, and other cores are frozen. On 14 small reactions of ours, the local approximation was 0.014 eV (0.6% of their mean size) from canonical CCSD(T) on average, and at most 0.04 eV (3%), and bound every complex a little too weakly.", "water": "With outer waters, a water molecule's chemical potential is the step from (H₂O)₁₂ to (H₂O)₁₃, by the means of about 16 searches of each. Without them, it's that of one molecule in the continuum, at 55.34 mol/L.", "properties": "Charges, spins and Wiberg's bond orders are of ωB97M-V's orbitals in SMD, in intrinsic atomic orbitals that are built on the free atoms' Hartree–Fock orbitals. The frontier levels are that calculation's too, where the lowest empty one is often a diffuse state, and the dipole is about the centre of mass.", "tests": "Of 464 species that were searched again with twice the starts, 13 came out over 14 kJ/mol lower with outer waters, which is 2.5 powers of ten in a constant, and 13 as much higher. The largest fall was 25 kJ/mol. Of 925 searches of outer waters on ions that had several, 1 ended over 25 kJ/mol above their middle one, or the lower of two. Such a stray is left out, but wouldn't be noticed in a complex with a ligand, which nearly always has only one. In 189 reactions with no outer waters, ωB97M-V/def2-QZVPPD was 2.9 kJ/mol from the main method on average (4.2% of their free energies' mean size). In 189 reactions with no outer waters, ωB97M-V by Psi4 was 0.9 kJ/mol from the main method on average (1.3% of their free energies' mean size).", "runs": "The runs below include those on rival forms, whose warnings needn't apply to the forms that are used."}, "results": [{"model": "with 12 outer waters", "equation": "[Cu(H₂O)₄]⁺ + C₂F₃O₂⁻ ⇌ [Cu(C₂F₃O₂)(H₂O)₃] + H₂O", "known_error": "Against 553 binding constants that were measured, or follow from measured constants, ωB97M-V's values with 12 outer waters were 2.5 powers of ten off on average (50% of their mean size), with a mean error of +1.8. The other methods' average misses were: PBE0-D3(BJ) 3.3, r²SCAN-D4 2.9, CCSD(T) 2.5 (on 131). Between like-charged cases that differ only in the ion or the ligand, the 2741 changes were off by 67% of their measured mean size, and 92% of the 1754 of a power of ten or more had the right sign. Within one oxidation state, the 2708 changes were off by 67% of their measured mean size, and 92% of the 1736 of a power of ten or more had the right sign. The check of ωB97M-V, whose marks were 2 powers of ten, 50% and 85%, was missed. For the 270 with a ligand that we class, like this one, as binding by one donor, the mean error was +0.3, with a standard deviation of 1.9. For the 47 with this case's charges, the mean error was +0.0, with a standard deviation of 2.1. For the 5 with this ion, the mean error was −1.1, with a standard deviation of 1.3. Too few have this ligand to give an error for those.", "scatter": "Independent searches of one solute's outer waters scatter by about 6 kJ/mol, which here is a standard deviation of about 1.4 in the value.", "log₁₀ K of binding": {"ωB97M-V": -0.4, "PBE0-D3(BJ)": 0.8, "r²SCAN-D4": 0.6, "CCSD(T)": 0.1}, "agreement": "The 4 methods differ in sign, and span 1.2. They share the structures and the model of the water, whose errors aren't in that spread."}, {"model": "with no outer waters", "equation": "[Cu(H₂O)₄]⁺ + C₂F₃O₂⁻ ⇌ [Cu(C₂F₃O₂)(H₂O)₃] + H₂O", "known_error": "Against 553 binding constants that were measured, or follow from measured constants, ωB97M-V's values with no outer waters were 9.3 powers of ten off on average (185% of their mean size), with a mean error of +9.3. The other methods' average misses were: PBE0-D3(BJ) 10.0, r²SCAN-D4 10.1, LC-ωPBE-D3(BJ) 10.4, CCSD(T) 9.1 (on 188). Between like-charged cases that differ only in the ion or the ligand, the 2741 changes were off by 121% of their measured mean size, and 93% of the 1754 of a power of ten or more had the right sign. Within one oxidation state, the 2708 changes were off by 120% of their measured mean size, and 93% of the 1736 of a power of ten or more had the right sign. The check of ωB97M-V, whose marks were 2 powers of ten, 50% and 85%, was missed. For the 270 with a ligand that we class, like this one, as binding by one donor, the mean error was +6.9, with a standard deviation of 5.1. For the 47 with this case's charges, the mean error was +7.4, with a standard deviation of 4.2. For the 5 with this ion, the mean error was +1.9, with a standard deviation of 2.8. Too few have this ligand to give an error for those.", "log₁₀ K of binding": {"ωB97M-V": 0.9, "PBE0-D3(BJ)": 1.3, "r²SCAN-D4": 2.7, "LC-ωPBE-D3(BJ)": 1.0, "CCSD(T)": 1.4}, "agreement": "The 5 methods agree in sign, and span 1.8. They share the structures and the model of the water, whose errors aren't in that spread.", "in_another_continuum": {"ωB97M-V in C-PCM": 2.7}}], "free_energy's_parts_kJ_per_mol": {"ωB97M-V energy in a vacuum": -426.2, "ωB97M-V SMD solvation": 393.0, "B3LYP-D4 nuclear motion, with spin and symmetry": 27.9, "total with no outer waters": -5.3, "ωB97M-V change to the model with outer waters": 7.5, "total with 12 outer waters": 2.3}, "species": [{"species": "[Cu(H₂O)₄]⁺", "spin": "singlet", "coordination_number": 4, "shape": "tetrahedral", "bonds_to_the_centre": [{"donor": "H₂O", "B3LYP-D4_lengths_Å": [2.13, 2.135, 2.158, 2.171], "ωB97M-V_bond_orders": [0.12, 0.11, 0.1, 0.1]}], "ωB97M-V_charges_e": {"Cu": 0.76, "H₂O, on average": 0.06}, "most_positive_proton": {"on": "O", "ωB97M-V_charge_e": 0.43, "B3LYP-D4_bond_length_Å": 0.97}, "ωB97M-V_levels_eV": {"highest filled": -8.526, "lowest empty": 0.333}, "ωB97M-V_dipole_D": 4.19, "ωB97M-V_SMD_solvation_energy_kJ_per_mol": -285.2, "CCSD_T1_diagnostic": 0.0129, "B3LYP-D4_zero_point_energy_kJ_per_mol": 247.7, "B3LYP-D4_symmetric_stretch_of_the_bonds_to_the_centre_cm⁻¹": 277, "symmetry_number": 12, "searched": {"relaxations by the learned potential": 264, "constitutions ranked by DFT": 9, "forms that DFT began to relax": 6}, "other_forms": [{"form": "[Cu(H₂O)₃]⁺", "spin": "singlet", "shape": "T-shaped", "donors": {"H₂O": 3}, "free_energy_above_it_with_no_outer_waters_kJ_per_mol": {"ωB97M-V": -3.2, "PBE0-D3(BJ)": -3.8, "r²SCAN-D4": -4.4, "LC-ωPBE-D3(BJ)": -6.5}}, {"form": "[Cu(H₂O)₂]⁺", "spin": "singlet", "shape": "linear", "donors": {"H₂O": 2}, "free_energy_above_it_with_no_outer_waters_kJ_per_mol": {"ωB97M-V": -0.9, "PBE0-D3(BJ)": -2.3, "r²SCAN-D4": 0.8, "LC-ωPBE-D3(BJ)": -6.2}}], "forms_compared_with_outer_waters": {"about": "Each is from its own search, and as DFT left it. Their free energies are by ωB97M-V and the learned potential's vibrations, and are unsure by about 10 kJ/mol. ", "forms": [{"form": "[Cu(H₂O)₄]⁺", "spin": "singlet", "shape": "tetrahedral", "donors": {"H₂O": 4}, "free_energy_kJ_per_mol": 0}, {"form": "[Cu(H₂O)₃]⁺", "spin": "singlet", "shape": "trigonal planar", "donors": {"H₂O": 3}, "free_energy_kJ_per_mol": 6}]}, "its_clusters_with_outer_waters": [{"hydrogen_bonds_given_to_the_outer_waters": 8, "hydrogen_bonds_taken_from_them": 4, "ωB97M-V_charge_on_them_e": 0.31, "B3LYP-D4_bonds_to_the_centre_Å": {"H₂O": [2.062, 2.175, 2.176, 2.201]}, "ωB97M-V_chemical_potential_less_that_with_no_outer_waters_kJ_per_mol": -1.8}, {"hydrogen_bonds_given_to_the_outer_waters": 8, "hydrogen_bonds_taken_from_them": 4, "ωB97M-V_charge_on_them_e": 0.32, "B3LYP-D4_bonds_to_the_centre_Å": {"H₂O": [2.064, 2.183, 2.183, 2.208]}, "ωB97M-V_chemical_potential_less_that_with_no_outer_waters_kJ_per_mol": -3.8}]}, {"species": "C₂F₃O₂⁻", "spin": "singlet", "ωB97M-V_most_negative_donor's_charge_e": -0.73, "ωB97M-V_levels_eV": {"highest filled": -10.246, "lowest empty": 1.077}, "ωB97M-V_dipole_D": 6.32, "ωB97M-V_SMD_solvation_energy_kJ_per_mol": -242.4, "CCSD_T1_diagnostic": 0.0149, "B3LYP-D4_zero_point_energy_kJ_per_mol": 67.6, "symmetry_number": 1, "searched": {"relaxations by the learned potential": 132, "constitutions ranked by DFT": 1, "forms that DFT began to relax": 2}, "its_clusters_with_outer_waters": [{"hydrogen_bonds_given_to_the_outer_waters": 0, "hydrogen_bonds_taken_from_them": 4, "ωB97M-V_charge_on_them_e": -0.23, "ωB97M-V_chemical_potential_less_that_with_no_outer_waters_kJ_per_mol": 12.7}, {"hydrogen_bonds_given_to_the_outer_waters": 0, "hydrogen_bonds_taken_from_them": 4, "ωB97M-V_charge_on_them_e": -0.25, "ωB97M-V_chemical_potential_less_that_with_no_outer_waters_kJ_per_mol": 9.7}, {"hydrogen_bonds_given_to_the_outer_waters": 0, "hydrogen_bonds_taken_from_them": 4, "ωB97M-V_charge_on_them_e": -0.25, "ωB97M-V_chemical_potential_less_that_with_no_outer_waters_kJ_per_mol": 10.7}]}, {"species": "[Cu(C₂F₃O₂)(H₂O)₃]", "spin": "singlet", "coordination_number": 4, "shape": "distorted tetrahedral", "bonds_to_the_centre": [{"donor": "carboxyl O of C₂F₃O₂", "B3LYP-D4_lengths_Å": [2.011], "ωB97M-V_bond_orders": [0.17]}, {"donor": "H₂O", "B3LYP-D4_lengths_Å": [2.083, 2.223, 2.307], "ωB97M-V_bond_orders": [0.13, 0.08, 0.07]}], "ωB97M-V_charges_e": {"Cu": 0.74, "C₂F₃O₂": -0.82, "H₂O, on average": 0.03}, "most_positive_proton": {"on": "O", "ωB97M-V_charge_e": 0.432, "B3LYP-D4_bond_length_Å": 0.971}, "ωB97M-V_levels_eV": {"highest filled": -8.28, "lowest empty": 0.523}, "ωB97M-V_dipole_D": 11.56, "ωB97M-V_SMD_solvation_energy_kJ_per_mol": -103.8, "CCSD_T1_diagnostic": 0.0148, "B3LYP-D4_zero_point_energy_kJ_per_mol": 259.4, "symmetry_number": 3, "searched": {"relaxations by the learned potential": 176, "constitutions ranked by DFT": 13, "forms that DFT began to relax": 9}, "other_forms": [{"form": "[Cu(C₂F₃O₂)(H₂O)₂]", "spin": "singlet", "shape": "T-shaped", "donors": {"carboxyl O of C₂F₃O₂": 1, "H₂O": 2}, "free_energy_above_it_with_no_outer_waters_kJ_per_mol": {"ωB97M-V": -8.1, "PBE0-D3(BJ)": -9.1, "r²SCAN-D4": -6.7, "LC-ωPBE-D3(BJ)": -11.2}}, {"form": "[Cu(C₂F₃O₂)(H₂O)]", "spin": "singlet", "shape": "linear", "donors": {"carboxyl O of C₂F₃O₂": 1, "H₂O": 1}, "free_energy_above_it_with_no_outer_waters_kJ_per_mol": {"ωB97M-V": -14.1, "PBE0-D3(BJ)": -15.1, "r²SCAN-D4": -8.5, "LC-ωPBE-D3(BJ)": -20.5}}], "B3LYP-D4_harmonic_wavenumbers_cm⁻¹": "36i 31i 26 44 45 55 57 66 77 104 127 158 185 210 266 293 310 335 341 384 417 421 426 472 512 515 604 707 758 790 855 1093 1142 1202 1455 1578 1584 1585 1684 3416 3758 3761 3812 3830 3836", "B3LYP-D4_atoms_Å": "Cu 0.000 0.000 0.000; O -1.603 0.256 1.188; C -1.859 1.315 1.814; C -3.188 1.237 2.631; F -3.377 2.305 3.419; F -3.216 0.144 3.417; F -4.250 1.157 1.800; O -1.226 2.381 1.856; O -0.574 0.056 -2.147; O 1.609 -1.305 -0.221; O 0.941 2.097 0.198; H 1.766 2.064 0.706; H 1.981 -1.628 0.615; H 0.083 0.522 -2.689; H 2.360 -0.904 -0.689; H -1.398 0.546 -2.292; H 0.246 2.355 0.850", "forms_compared_with_outer_waters": {"about": "Each is from its own search, and as DFT left it. Their free energies are by ωB97M-V and the learned potential's vibrations, and are unsure by about 10 kJ/mol. ", "forms": [{"form": "[Cu(C₂F₃O₂)(H₂O)₃]", "spin": "singlet", "shape": "tetrahedral", "donors": {"carboxyl O of C₂F₃O₂": 1, "H₂O": 3}, "free_energy_kJ_per_mol": 0}, {"form": "[Cu(C₂F₃O₂)(H₂O)₂]", "spin": "singlet", "shape": "trigonal planar", "donors": {"carboxyl O of C₂F₃O₂": 1, "H₂O": 2}, "free_energy_kJ_per_mol": 5}]}, "its_clusters_with_outer_waters": [{"hydrogen_bonds_given_to_the_outer_waters": 4, "hydrogen_bonds_taken_from_them": 5, "ωB97M-V_charge_on_them_e": 0.05, "B3LYP-D4_bonds_to_the_centre_Å": {"carboxyl O of C₂F₃O₂": [2.032], "H₂O": [2.068, 2.252, 2.254]}, "ωB97M-V_chemical_potential_less_that_with_no_outer_waters_kJ_per_mol": 6.7}], "the_first_cluster's_B3LYP-D4_atoms_Å": "Cu 0.000 0.000 0.000; O -1.412 1.137 0.917; C -1.251 2.307 1.344; C -2.527 2.907 2.014; F -3.483 3.124 1.087; F -2.286 4.073 2.627; F -3.040 2.064 2.929; O -0.241 3.028 1.284; O -0.483 -0.121 -2.196; O 0.894 -1.861 0.128; O 1.673 1.511 -0.005; H 2.351 1.231 0.663; H 1.590 -1.888 0.844; H -0.492 0.744 -2.633; H 1.351 -1.987 -0.735; H -1.422 -0.470 -2.247; H 1.138 2.212 0.428; O 3.854 2.726 3.428; H 2.949 3.125 3.456; H 4.039 2.455 4.340; O -2.442 -3.825 -1.938; H -1.898 -3.848 -1.114; H -1.851 -4.140 -2.639; O -2.946 -1.110 -2.169; H -2.799 -2.084 -2.117; H -3.266 -0.852 -1.268; O 3.226 0.708 -2.168; H 2.821 -0.166 -2.356; H 2.616 1.112 -1.512; O 1.330 3.825 3.474; H 1.349 4.794 3.473; H 0.756 3.584 2.716; O -1.066 -3.702 0.431; H -0.315 -3.058 0.346; H -0.678 -4.517 0.783; O -3.184 -2.645 1.835; H -2.425 -3.065 1.362; H -3.904 -3.291 1.779; O 2.647 -1.799 2.131; H 3.370 -2.442 2.084; H 3.077 -0.910 2.027; O 5.378 0.578 -0.468; H 5.830 -0.275 -0.557; H 4.652 0.559 -1.143; O -3.717 -0.360 0.371; H -3.565 -1.174 0.907; H -2.978 0.234 0.618; O 1.735 -1.665 -2.473; H 0.883 -1.176 -2.586; H 1.764 -2.330 -3.176; O 3.637 0.662 1.660; H 4.371 0.668 0.999; H 3.805 1.384 2.316"}], "run_times": ["a search by a learned potential (OrbMol-v2, with a cheap continuum), with single points by B3LYP-D4 in C-PCM water in PySCF, 3 runs (3 to 16 atoms): 18 to 95 s each on 8 vCPUs (AMD EPYC, Intel Xeon).", "relaxation of the likeliest forms by B3LYP-D4 in C-PCM water, in PySCF, 3 runs (3 to 13 atoms): 17 to 305 s each on 4 vCPUs (AMD EPYC).", "a search by a learned potential (OrbMol-v2, with a cheap continuum), with single points and forces by B3LYP-D4 in C-PCM water in PySCF, 2 runs (13 to 17 atoms): 83 to 465 s each on 8 vCPUs (AMD EPYC).", "vibrations by B3LYP-D4 in C-PCM water, in PySCF, 6 runs (3 to 13 atoms): 5 to 267 s each on 4 vCPUs (AMD EPYC).", "def2-TZVPD single points in PySCF, in four functionals in SMD water, and in ωB97M-V also in C-PCM and a vacuum, 10 runs (3 to 17 atoms): 11 to 559 s each on 4 vCPUs (AMD EPYC).", "a search of outer waters by a learned potential (OrbMol-v2, with a cheap continuum), 9 runs (43 to 53 atoms): 445 to 1,073 s each on 32 vCPUs (AMD EPYC, Intel Xeon).", "relaxation with outer waters by B3LYP-D4 in C-PCM water, in PySCF, 9 runs (43 to 53 atoms): 387 to 1,249 s each on 16 vCPUs (AMD EPYC, Intel Xeon).", "def2-TZVPD single points in PySCF, in three functionals in SMD water, 8 runs (43 to 50 atoms): 637 to 1,231 s each on 16 vCPUs (AMD EPYC).", "vibrations with outer waters by B3LYP-D4 in C-PCM water, in PySCF, 9 runs (43 to 53 atoms): 1,102 to 2,446 s each on 32 vCPUs (AMD EPYC).", "relaxation of the likeliest forms by B3LYP-D4 in C-PCM water, in PySCF (17 atoms): 843 s on 8 vCPUs (AMD EPYC).", "vibrations by B3LYP-D4 in C-PCM water, in PySCF, 2 runs (14 to 17 atoms): 267 to 329 s each on 16 vCPUs (AMD EPYC, Intel Xeon).", "def2-TZVPD single points in PySCF, in three functionals in SMD water (53 atoms): 920 s on 32 vCPUs (AMD EPYC)."]}